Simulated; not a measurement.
{"material": "amorphous As₁₁Ge₅Se₈₄", "nominal_atomic_percent": {"As": 11.0, "Ge": 5.0, "Se": 84.0}, "how_its_cells_were_made": "A learned potential (a NEP) cooled 6 melts of about 100 atoms (starting temperature 1200 K) at 0.7 K/ps, under 0.3 GPa, and another, PET-MAD, annealed them. VASP, in r²SCAN+rVV10 without spin, then relaxed each glass's atoms and volume at 0 K. The melts were cooled under a load, which was chosen to bring six trial glasses near their measured densities. So fast a quench leaves more disorder than a real glass has, and the composition may really crystallise or unmix.", "cell": "Number 3 of 6. One cell's values scatter about the glass's.", "atoms_in_the_cell": {"As": 12, "Ge": 5, "Se": 86}, "structure": {"method": "A learned potential's quench, last relaxed in r²SCAN+rVV10 by our DFT code.", "cubic_cell_side_angstrom": 14.65, "positions_angstrom": {"As": [[11.02, 2.51, 14.2], [11.89, 6.61, 7.12], [4.12, 9.91, 0.24], [6.66, 10.92, 3.57], [12.42, 9.67, 2.02], [11.03, 9.63, 9.75], [13.18, 7.51, 14.16], [3.67, 8.01, 6.85], [2.77, 2.49, 2.67], [6.38, 4.36, 11.62], [13.97, 11.16, 10.82], [4.05, 10.96, 10.32]], "Ge": [[6.81, 4.28, 7.33], [3.57, 9.02, 3.53], [13.1, 14.16, 11.71], [13.98, 12.55, 0.19], [5.24, 13.51, 5.51]], "Se": [[11.86, 1.34, 10.84], [11.89, 4.39, 6.2], [7.28, 12.31, 5.45], [8.64, 9.53, 3.73], [3.37, 7.35, 1.92], [12.08, 11.12, 0.13], [6.7, 6.38, 6.23], [11.02, 14.28, 7.47], [4.74, 5.21, 10.0], [3.27, 0.56, 10.56], [12.51, 3.04, 12.32], [9.06, 1.68, 13.09], [9.67, 12.76, 8.83], [7.29, 3.4, 2.15], [0.45, 2.31, 2.01], [14.06, 11.33, 3.61], [9.52, 8.4, 13.66], [14.52, 13.31, 2.4], [14.26, 2.6, 4.25], [3.4, 11.05, 2.34], [11.9, 12.13, 11.74], [11.81, 7.75, 4.96], [9.54, 6.92, 7.7], [2.01, 8.88, 5.34], [1.29, 6.84, 13.21], [0.99, 5.01, 14.64], [8.75, 3.94, 8.72], [8.38, 13.98, 10.31], [7.41, 10.72, 10.31], [12.22, 3.11, 8.16], [4.38, 4.52, 0.1], [5.66, 8.11, 12.0], [2.32, 13.12, 12.84], [1.33, 5.17, 5.01], [4.44, 6.09, 5.53], [14.31, 2.1, 7.81], [1.03, 11.33, 13.73], [9.72, 4.55, 14.13], [10.24, 14.18, 1.39], [3.99, 13.39, 14.46], [13.26, 5.16, 0.19], [0.39, 5.92, 7.01], [3.75, 2.28, 0.48], [12.76, 0.87, 4.63], [3.72, 8.56, 10.73], [10.85, 12.9, 5.6], [8.46, 5.18, 10.71], [7.43, 8.35, 10.45], [5.08, 1.0, 11.99], [14.11, 7.5, 9.98], [14.53, 8.64, 1.14], [0.35, 6.59, 3.34], [5.78, 11.0, 8.64], [12.66, 6.19, 3.42], [2.24, 12.79, 7.55], [12.99, 11.75, 5.69], [5.78, 8.31, 0.91], [6.69, 2.16, 10.76], [9.27, 0.74, 3.23], [2.13, 6.91, 8.34], [8.88, 12.34, 1.2], [5.67, 9.06, 4.68], [11.02, 2.17, 3.53], [3.25, 12.18, 5.51], [9.11, 14.0, 12.62], [9.19, 4.7, 1.77], [7.85, 9.65, 14.64], [5.29, 14.63, 3.39], [0.19, 13.36, 10.3], [0.4, 5.79, 11.21], [13.65, 0.09, 13.96], [10.99, 7.7, 0.83], [2.97, 0.12, 2.98], [1.19, 3.3, 9.13], [10.09, 11.2, 2.97], [13.02, 10.42, 8.68], [9.98, 9.22, 7.53], [7.37, 2.68, 5.66], [5.53, 4.97, 2.12], [4.75, 3.61, 8.29], [7.5, 0.84, 7.12], [2.19, 10.77, 8.76], [5.26, 0.21, 7.46], [5.56, 11.68, 13.99], [11.75, 7.48, 10.63], [1.49, 2.03, 11.09]]}}, "density": {"method": "The volume that VASP's r²SCAN+rVV10 gave after the learned potential's quench.", "known_error": "It was about 4% under the measured density in 32 chalcogenide glasses and films.", "g_per_cm3": 4.25}, "thermal_conductivity": {"method": "Calculated by the harmonic theory of Allen and Feldman, in r²SCAN+rVV10 without spin, by our plane-wave PAW DFT code. That relaxed the cell's atoms again at its volume, to 0.003 eV/Å, and found its force constants by perturbation theory, at 300 eV and Γ. They were interpolated to 4×4×4 wavevectors, with the long-ranged forces of the Born charges. A mode's diffusivity sums its couplings to the others by the heat flux, and we gave that sum's delta function a Gaussian's standard deviation of 0.34 meV, which is four spacings of the lower half of the modes. The modes have Bose–Einstein statistics, and the structure is frozen at every temperature. Anharmonicity, the long free paths of sound waves, any electrons' heat and a film's interfaces are left out.", "known_error": "It usually reads low, and it failed its check on changes. For about 35 chalcogenide glasses and films at room temperature, it gave a median of about 0.75 of the measured value, and 0.6 to 1.15 for eight in ten. Most bulk selenides read about 0.7, as did Ge₂Sb₂Te₅, the best-measured film, while one laboratory's films and two Te-rich glasses mostly read high. It followed the changes among bulk Ge–Ga–Se glasses, but among like tellurides it did worse than assuming none. Other temperatures are unchecked, and many such glasses soften or crystallise below 600 K.", "at_300_k_w_per_m_k": 0.136, "along_x_y_and_z_at_300_k_w_per_m_k": [0.138, 0.145, 0.124], "by_temperature_w_per_m_k": {"100 K": 0.125, "150 K": 0.131, "200 K": 0.134, "250 K": 0.135, "300 K": 0.136, "400 K": 0.136, "500 K": 0.137, "600 K": 0.137}}, "dielectric_response": {"method": "Perturbation theory in r²SCAN+rVV10 by our DFT code, on one shifted k-point, with the ions' part from the harmonic modes at Γ. One soft mode can dominate that part in a cell.", "known_error": "These weren't checked against measurements, and defect levels in a quenched cell's gap can inflate them. In 99 chalcogenide cells the electronic constant was a median 6% above that of a method in VASP, and the static one 9%.", "electronic_dielectric_constant": 7.79, "static_dielectric_constant": 17.2, "mean_born_charges_e": {"As": 1.71, "Ge": 2.44, "Se": -0.38}}, "run_times": ["r²SCAN+rVV10 relaxation, perturbation theory with a field and Allen–Feldman sums in our DFT code (103 atoms): 1,251 s on 16 vCPUs (AMD EPYC)."]}